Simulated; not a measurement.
{"formula": "C8H7IO2Ru", "space_group": "P-1", "property": "spin–orbit splittings at the band edges", "method": {"name": "r²SCAN with spin–orbit coupling", "program": "dft", "known_error": "In our tests on 11 semiconductors with no atom heavier than tellurium, r²SCAN's split-off energies were typically 5% under the measured ones (in Carrier and Wei, arXiv:cond-mat/0403409), while its gaps are usually too narrow, and its spin splittings have had only one test against measurement (Sakano et al., arXiv:1205.3005)."}, "notes": ["The bands, and so the gap, were made self-consistent with spin–orbit coupling, with no atom moved.", "The crystal has an inversion, which with time reversal keeps every level twofold, so no band's spins are split.", "Coordinates of k are in the reciprocal axes of the conventional cell.", "The remaining notes are on the crystal's structure and ground state.", "In a crystal of molecules, the gap in r²SCAN+rVV10 was typically 35 to 45% narrower than by G₀W₀ in our tests."], "structure": {"cell": {"a": 6.808, "b": 7.354, "c": 9.906, "alpha": 93.11, "beta": 95.58, "gamma": 107.79}, "sites": [["Ru", "2i", 0.0298, 0.2257, 0.23], ["H", "2i", 0.1656, 0.7961, 0.2979], ["H", "2i", 0.1628, 0.8984, 0.4643], ["H", "2i", 0.2667, 0.2803, 0.5088], ["H", "2i", 0.3272, 0.0541, 0.1051], ["H", "2i", 0.3534, 0.5751, 0.3477], ["H", "2i", 0.3861, 0.4322, 0.0978], ["H", "2i", 0.4005, 0.8931, 0.4076], ["C", "2i", 0.0972, 0.7247, 0.9331], ["C", "2i", 0.1297, 0.6629, 0.6716], ["C", "2i", 0.2491, 0.9108, 0.3763], ["C", "2i", 0.2836, 0.1024, 0.3244], ["C", "2i", 0.2903, 0.2716, 0.4026], ["C", "2i", 0.3204, 0.1512, 0.1888], ["C", "2i", 0.333, 0.427, 0.317], ["C", "2i", 0.3543, 0.3516, 0.1855], ["O", "2i", 0.1758, 0.6906, 0.0323], ["O", "2i", 0.2136, 0.5856, 0.6046], ["I", "2i", 0.2593, 0.1285, 0.7932]], "relaxed_in": "r²SCAN+rVV10", "starting_structure": "a measured one from the Crystallography Open Database"}, "values": {"r²SCAN_gap_without_the_coupling_eV": 2.56, "r²SCAN_gap_with_the_coupling_eV": 2.47, "valence_top_at": "near k = (−0.09, 0.21, 0.24)", "conduction_bottom_at": "Γ", "valence_spin_splitting_meV": 0, "valence_spin_splitting_coefficient_α_eV_Å": 0, "conduction_spin_splitting_meV": 0, "conduction_spin_splitting_coefficient_α_eV_Å": 0}, "ground_state": {"method": "r²SCAN+rVV10", "program": "dft", "energy_above_hull_meV_per_atom": 166, "magnetic_order": "none"}, "notes_on_the_results": {"notes": ["Without the coupling, neither edge is a threefold level that lies clear of the other bands, so no split-off energy is given."]}, "run_times": {"this_property": ["r²SCAN single point, 2 runs (38 atoms): 8 s (24 k-points) and 16 s (90 k-points) on 16 vCPUs (Intel Xeon).", "r²SCAN single point with band energies, 2 runs (38 atoms, 24 k-points): 32 s (bands at 66 k-points) and 59 s (bands at 110 k-points) on 16 vCPUs (Intel Xeon).", "r²SCAN+SOC single point with band energies (38 atoms, 24 k-points, with a search for the band edges over many further k-points): 33 s on 16 vCPUs (Intel Xeon).", "Together these used 39 vCPU-minutes."]}}